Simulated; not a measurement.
{"formula": "CsDySiS4", "space_group": "P2_12_12_1", "property": "infrared spectrum", "method": {"name": "r²SCAN+rVV10, from the harmonic vibrations at Γ and the Born charges, with the response to a field in r²SCAN", "program": "our DFT code", "known_error": "In our tests of r²SCAN on 200 measured infrared and Raman lines of 41 crystals, half of the frequencies were within 1.6% and nine in ten within 7%, soft ones worst, but no intensity was compared with a measurement; none of those tests used our PAW files with 4f in the core."}, "notes": ["By symmetry, the optical modes are 21A, seen in Raman spectra alone; and 20B1 + 20B2 + 20B3, seen in both Raman and infrared spectra.", "Only a few kinds of bond are examined in naming a mode's motion, so it may also stretch others.", "The lines are at their harmonic, transverse frequencies. Stability away from Γ wasn't calculated. Intensities are areas, averaged over directions and for a mole of the formula as it's written. A relative one has the largest as 100, and is null where symmetry forbids the line. Brackets give the direction of the field that is absorbed. Only the main shares of the kinetic energy are given.", "The remaining notes are on the crystal's structure and ground state.", "Dy is calculated as trivalent, with its 4f electrons held in the core, so their moment and levels are left out. Its PAW file is pslibrary's, regenerated with an added f projector that was set by agreement with VASP.", "The gap in r²SCAN+rVV10 is usually too narrow, but the 4f levels that are left out, above all Pr's and Tb's, can really lie inside a wide gap, and make the real one narrower still."], "caution": "Some of these results are doubtful; see the notes after them.", "values": {"infrared_active_lines": 60, "strongest_line_cm-1": 501, "its_intensity_km_per_mol": 401, "total_intensity_km_per_mol": 2149, "highest_polar_longitudinal_frequency_cm-1": 588, "lines": [{"frequency_cm-1": 20, "symmetry": "B1 (∥ c)", "relative_intensity": 0, "raman_active": true, "kinetic_energy": "Dy 52%, S 38%"}, {"frequency_cm-1": 25, "symmetry": "A", "relative_intensity": null, "raman_active": true, "kinetic_energy": "Dy 48%, S 32%"}, {"frequency_cm-1": 31, "symmetry": "A", "relative_intensity": null, "raman_active": true, "kinetic_energy": "Cs 99%"}, {"frequency_cm-1": 37, "symmetry": "B3 (∥ a)", "relative_intensity": 2, "raman_active": true, "kinetic_energy": "Cs 69%, Dy 18%"}, {"frequency_cm-1": 40, "symmetry": "B2 (∥ b)", "relative_intensity": 0, "raman_active": true, "kinetic_energy": "Cs 99%"}, {"frequency_cm-1": 41, "symmetry": "B1 (∥ c)", "relative_intensity": 0, "raman_active": true, "kinetic_energy": "Cs 98%"}, {"frequency_cm-1": 43, "symmetry": "B1 (∥ c)", "relative_intensity": 0, "raman_active": true, "kinetic_energy": "Cs 91%"}, {"frequency_cm-1": 50, "symmetry": "B3 (∥ a)", "relative_intensity": 0, "raman_active": true, "kinetic_energy": "Dy 51%, S 30%"}, {"frequency_cm-1": 54, "symmetry": "B2 (∥ b)", "relative_intensity": 0, "raman_active": true, "kinetic_energy": "Cs 63%, Dy 25%"}, {"frequency_cm-1": 55, "symmetry": "B3 (∥ a)", "relative_intensity": 0, "raman_active": true, "kinetic_energy": "Cs 82%"}, {"frequency_cm-1": 58, "symmetry": "A", "relative_intensity": null, "raman_active": true, "kinetic_energy": "Cs 80%"}, {"frequency_cm-1": 66, "symmetry": "A", "relative_intensity": null, "raman_active": true, "kinetic_energy": "Cs 93%"}, {"frequency_cm-1": 70, "symmetry": "B3 (∥ a)", "relative_intensity": 0, "raman_active": true, "kinetic_energy": "Cs 94%"}, {"frequency_cm-1": 81, "symmetry": "B2 (∥ b)", "relative_intensity": 0, "raman_active": true, "kinetic_energy": "Dy 45%, Cs 42%"}, {"frequency_cm-1": 82, "symmetry": "A", "relative_intensity": null, "raman_active": true, "kinetic_energy": "Dy 83%"}, {"frequency_cm-1": 85, "symmetry": "B2 (∥ b)", "relative_intensity": 0, "raman_active": true, "kinetic_energy": "Cs 51%, Dy 43%"}, {"frequency_cm-1": 86, "symmetry": "B1 (∥ c)", "relative_intensity": 7, "raman_active": true, "kinetic_energy": "Cs 54%, Dy 35%"}, {"frequency_cm-1": 87, "symmetry": "B3 (∥ a)", "relative_intensity": 1, "raman_active": true, "kinetic_energy": "Dy 86%"}, {"frequency_cm-1": 87, "symmetry": "B1 (∥ c)", "relative_intensity": 1, "raman_active": true, "kinetic_energy": "Dy 75%, Cs 16%"}, {"frequency_cm-1": 89, "symmetry": "A", "relative_intensity": null, "raman_active": true, "kinetic_energy": "Dy 74%, S 19%"}, {"frequency_cm-1": 89, "symmetry": "B2 (∥ b)", "relative_intensity": 0, "raman_active": true, "kinetic_energy": "Dy 71%, S 18%"}, {"frequency_cm-1": 103, "symmetry": "B2 (∥ b)", "relative_intensity": 25, "raman_active": true, "kinetic_energy": "S 68%, Dy 23%", "motion": "stretches Dy–S"}, {"frequency_cm-1": 104, "symmetry": "A", "relative_intensity": null, "raman_active": true, "kinetic_energy": "S 66%, Dy 23%", "motion": "stretches Dy–S"}, {"frequency_cm-1": 128, "symmetry": "B3 (∥ a)", "relative_intensity": 0, "raman_active": true, "kinetic_energy": "S 67%, Si 21%", "motion": "shifts SiS₄ groups"}, {"frequency_cm-1": 128, "symmetry": "B1 (∥ c)", "relative_intensity": 0, "raman_active": true, "kinetic_energy": "S 68%, Si 22%", "motion": "shifts SiS₄ groups"}, {"frequency_cm-1": 136, "symmetry": "B2 (∥ b)", "relative_intensity": 5, "raman_active": true, "kinetic_energy": "S 80%"}, {"frequency_cm-1": 137, "symmetry": "A", "relative_intensity": null, "raman_active": true, "kinetic_energy": "S 81%"}, {"frequency_cm-1": 146, "symmetry": "A", "relative_intensity": null, "raman_active": true, "kinetic_energy": "S 76%, Dy 17%", "motion": "stretches Dy–S"}, {"frequency_cm-1": 147, "symmetry": "B2 (∥ b)", "relative_intensity": 0, "raman_active": true, "kinetic_energy": "S 76%, Dy 16%", "motion": "stretches Dy–S"}, {"frequency_cm-1": 149, "symmetry": "B1 (∥ c)", "relative_intensity": 6, "raman_active": true, "kinetic_energy": "S 45%, Dy 39%, Si 16%"}, {"frequency_cm-1": 151, "symmetry": "B3 (∥ a)", "relative_intensity": 44, "raman_active": true, "kinetic_energy": "S 58%, Dy 33%"}, {"frequency_cm-1": 152, "symmetry": "B3 (∥ a)", "relative_intensity": 9, "raman_active": true, "kinetic_energy": "S 93%", "motion": "turns SiS₄ groups"}, {"frequency_cm-1": 153, "symmetry": "B1 (∥ c)", "relative_intensity": 1, "raman_active": true, "kinetic_energy": "S 92%", "motion": "turns SiS₄ groups"}, {"frequency_cm-1": 155, "symmetry": "B1 (∥ c)", "relative_intensity": 4, "raman_active": true, "kinetic_energy": "S 77%, Dy 16%", "motion": "turns SiS₄ groups"}, {"frequency_cm-1": 158, "symmetry": "B2 (∥ b)", "relative_intensity": 5, "raman_active": true, "kinetic_energy": "S 73%, Si 21%"}, {"frequency_cm-1": 158, "symmetry": "A", "relative_intensity": null, "raman_active": true, "kinetic_energy": "S 72%, Si 22%"}, {"frequency_cm-1": 159, "symmetry": "B3 (∥ a)", "relative_intensity": 1, "raman_active": true, "kinetic_energy": "S 76%", "motion": "turns SiS₄ groups"}, {"frequency_cm-1": 168, "symmetry": "B1 (∥ c)", "relative_intensity": 5, "raman_active": true, "kinetic_energy": "S 62%, Dy 24%", "motion": "stretches Dy–S"}, {"frequency_cm-1": 173, "symmetry": "B3 (∥ a)", "relative_intensity": 15, "raman_active": true, "kinetic_energy": "S 49%, Dy 28%, Si 23%"}, {"frequency_cm-1": 178, "symmetry": "B2 (∥ b)", "relative_intensity": 6, "raman_active": true, "kinetic_energy": "S 73%, Dy 15%", "motion": "stretches Dy–S"}, {"frequency_cm-1": 178, "symmetry": "A", "relative_intensity": null, "raman_active": true, "kinetic_energy": "S 73%, Dy 15%", "motion": "stretches Dy–S"}, {"frequency_cm-1": 188, "symmetry": "A", "relative_intensity": null, "raman_active": true, "kinetic_energy": "S 89%", "motion": "turns SiS₄ groups"}, {"frequency_cm-1": 189, "symmetry": "B2 (∥ b)", "relative_intensity": 5, "raman_active": true, "kinetic_energy": "S 89%", "motion": "stretches Dy–S"}, {"frequency_cm-1": 194, "symmetry": "B3 (∥ a)", "relative_intensity": 0, "raman_active": true, "kinetic_energy": "S 99%", "motion": "turns SiS₄ groups"}, {"frequency_cm-1": 195, "symmetry": "B1 (∥ c)", "relative_intensity": 0, "raman_active": true, "kinetic_energy": "S 99%", "motion": "turns SiS₄ groups"}, {"frequency_cm-1": 207, "symmetry": "A", "relative_intensity": null, "raman_active": true, "kinetic_energy": "S 93%", "motion": "bends SiS₄ groups"}, {"frequency_cm-1": 208, "symmetry": "B2 (∥ b)", "relative_intensity": 4, "raman_active": true, "kinetic_energy": "S 93%", "motion": "bends SiS₄ groups"}, {"frequency_cm-1": 226, "symmetry": "B1 (∥ c)", "relative_intensity": 0, "raman_active": true, "kinetic_energy": "S 97%", "motion": "bends SiS₄ groups"}, {"frequency_cm-1": 226, "symmetry": "B3 (∥ a)", "relative_intensity": 2, "raman_active": true, "kinetic_energy": "S 96%", "motion": "bends SiS₄ groups"}, {"frequency_cm-1": 229, "symmetry": "A", "relative_intensity": null, "raman_active": true, "kinetic_energy": "S 90%", "motion": "bends SiS₄ groups"}, {"frequency_cm-1": 229, "symmetry": "B2 (∥ b)", "relative_intensity": 12, "raman_active": true, "kinetic_energy": "S 90%", "motion": "bends SiS₄ groups"}, {"frequency_cm-1": 241, "symmetry": "B3 (∥ a)", "relative_intensity": 0, "raman_active": true, "kinetic_energy": "S 89%", "motion": "bends SiS₄ groups"}, {"frequency_cm-1": 242, "symmetry": "B1 (∥ c)", "relative_intensity": 0, "raman_active": true, "kinetic_energy": "S 89%", "motion": "bends SiS₄ groups"}, {"frequency_cm-1": 253, "symmetry": "A", "relative_intensity": null, "raman_active": true, "kinetic_energy": "S 94%", "motion": "bends SiS₄ groups"}, {"frequency_cm-1": 253, "symmetry": "B2 (∥ b)", "relative_intensity": 8, "raman_active": true, "kinetic_energy": "S 94%", "motion": "bends SiS₄ groups"}, {"frequency_cm-1": 264, "symmetry": "B1 (∥ c)", "relative_intensity": 9, "raman_active": true, "kinetic_energy": "S 90%", "motion": "bends SiS₄ groups"}, {"frequency_cm-1": 268, "symmetry": "B3 (∥ a)", "relative_intensity": 4, "raman_active": true, "kinetic_energy": "S 91%", "motion": "bends SiS₄ groups"}, {"frequency_cm-1": 277, "symmetry": "A", "relative_intensity": null, "raman_active": true, "kinetic_energy": "S 90%", "motion": "bends SiS₄ groups"}, {"frequency_cm-1": 277, "symmetry": "B2 (∥ b)", "relative_intensity": 8, "raman_active": true, "kinetic_energy": "S 91%", "motion": "bends SiS₄ groups"}, {"frequency_cm-1": 280, "symmetry": "B1 (∥ c)", "relative_intensity": 0, "raman_active": true, "kinetic_energy": "S 91%", "motion": "bends SiS₄ groups"}, {"frequency_cm-1": 280, "symmetry": "B3 (∥ a)", "relative_intensity": 32, "raman_active": true, "kinetic_energy": "S 91%", "motion": "bends SiS₄ groups"}, {"frequency_cm-1": 293, "symmetry": "A", "relative_intensity": null, "raman_active": true, "kinetic_energy": "S 90%", "motion": "bends SiS₄ groups"}, {"frequency_cm-1": 295, "symmetry": "B2 (∥ b)", "relative_intensity": 0, "raman_active": true, "kinetic_energy": "S 90%", "motion": "bends SiS₄ groups"}, {"frequency_cm-1": 299, "symmetry": "B1 (∥ c)", "relative_intensity": 7, "raman_active": true, "kinetic_energy": "S 89%", "motion": "bends SiS₄ groups"}, {"frequency_cm-1": 301, "symmetry": "B3 (∥ a)", "relative_intensity": 7, "raman_active": true, "kinetic_energy": "S 89%", "motion": "bends SiS₄ groups"}, {"frequency_cm-1": 407, "symmetry": "A", "relative_intensity": null, "raman_active": true, "kinetic_energy": "S 100%", "motion": "stretches Si–S symmetrically"}, {"frequency_cm-1": 408, "symmetry": "B2 (∥ b)", "relative_intensity": 0, "raman_active": true, "kinetic_energy": "S 100%", "motion": "stretches Si–S symmetrically"}, {"frequency_cm-1": 410, "symmetry": "B1 (∥ c)", "relative_intensity": 0, "raman_active": true, "kinetic_energy": "S 100%", "motion": "stretches Si–S symmetrically"}, {"frequency_cm-1": 410, "symmetry": "B3 (∥ a)", "relative_intensity": 0, "raman_active": true, "kinetic_energy": "S 100%", "motion": "stretches Si–S symmetrically"}, {"frequency_cm-1": 501, "symmetry": "A", "relative_intensity": null, "raman_active": true, "kinetic_energy": "Si 61%, S 39%", "motion": "stretches Si–S antisymmetrically"}, {"frequency_cm-1": 501, "symmetry": "B2 (∥ b)", "relative_intensity": 100, "raman_active": true, "kinetic_energy": "Si 61%, S 39%", "motion": "stretches Si–S antisymmetrically"}, {"frequency_cm-1": 504, "symmetry": "B1 (∥ c)", "relative_intensity": 5, "raman_active": true, "kinetic_energy": "Si 61%, S 39%", "motion": "stretches Si–S antisymmetrically"}, {"frequency_cm-1": 505, "symmetry": "B3 (∥ a)", "relative_intensity": 0, "raman_active": true, "kinetic_energy": "Si 61%, S 39%", "motion": "stretches Si–S antisymmetrically"}, {"frequency_cm-1": 538, "symmetry": "A", "relative_intensity": null, "raman_active": true, "kinetic_energy": "Si 63%, S 37%", "motion": "stretches Si–S antisymmetrically"}, {"frequency_cm-1": 539, "symmetry": "B2 (∥ b)", "relative_intensity": 7, "raman_active": true, "kinetic_energy": "Si 63%, S 37%", "motion": "stretches Si–S antisymmetrically"}, {"frequency_cm-1": 545, "symmetry": "B1 (∥ c)", "relative_intensity": 24, "raman_active": true, "kinetic_energy": "Si 62%, S 37%", "motion": "stretches Si–S antisymmetrically"}, {"frequency_cm-1": 548, "symmetry": "B3 (∥ a)", "relative_intensity": 93, "raman_active": true, "kinetic_energy": "Si 63%, S 36%", "motion": "stretches Si–S antisymmetrically"}, {"frequency_cm-1": 564, "symmetry": "A", "relative_intensity": null, "raman_active": true, "kinetic_energy": "Si 66%, S 34%", "motion": "stretches Si–S antisymmetrically"}, {"frequency_cm-1": 565, "symmetry": "B1 (∥ c)", "relative_intensity": 30, "raman_active": true, "kinetic_energy": "Si 66%, S 34%", "motion": "stretches Si–S antisymmetrically"}, {"frequency_cm-1": 568, "symmetry": "B2 (∥ b)", "relative_intensity": 1, "raman_active": true, "kinetic_energy": "Si 66%, S 34%", "motion": "stretches Si–S antisymmetrically"}, {"frequency_cm-1": 572, "symmetry": "B3 (∥ a)", "relative_intensity": 34, "raman_active": true, "kinetic_energy": "Si 63%, S 36%", "motion": "stretches Si–S antisymmetrically"}]}, "structure": {"cell": {"a": 6.3, "b": 6.656, "c": 17.561}, "sites": [["Cs", "4a", -0.0009, 0.0102, 0.0313], ["Dy", "4a", 0.2074, 0.5178, 0.7281], ["Si", "4a", 0.21, 0.0201, 0.3332], ["S", "4a", 0.0556, 0.5155, 0.0949], ["S", "4a", 0.0657, 0.7471, 0.8539], ["S", "4a", 0.1036, 0.2458, 0.8449], ["S", "4a", 0.109, 0.0742, 0.22]], "relaxed_in": "r²SCAN+rVV10", "starting_structure": "a measured one from the Crystallography Open Database"}, "ground_state": {"method": "r²SCAN+rVV10", "program": "our DFT code", "energy_above_hull_meV_per_atom": 0, "magnetic_order_without_4f_moments": "none"}, "notes_on_the_results": {"notes": ["The second strongest line, at 548 cm⁻¹, is 93% as strong as the strongest, so a small error could make them change places.", "The Born charges, as means over directions and each element's atoms, are 1.44 for Cs, 3.34 for Dy, 2.36 for Si and −1.79 for S. A line's dipole needn't follow from the mean Born charges, since their principal values run from 1.16 to 1.90 for Cs, from 2.19 to 4.26 for Dy, from 1.50 to 3.04 for Si and from −2.43 to −1.12 for S.", "The lowest vibration at Γ, at 20 cm⁻¹, is too near zero to tell whether the crystal would distort.", "The remaining notes are on the crystal's structure and ground state.", "An estimate puts this formula's other structure higher. It rests on a stored DFT result in our DFT code's r²SCAN, shifted by a fit to the scale of our DFT code's r²SCAN+rVV10. Only the shift depends on a structure that a learned potential relaxed."]}, "run_times": {"this_property": ["Our DFT code, r²SCAN+rVV10 finite-difference Γ-point phonons with their ground state (28 atoms, 12 k-points): 43 min on 16 vCPUs (AMD EPYC).", "Our DFT code, r²SCAN DFPT permittivity and Born charges with their ground state (28 atoms, 12 k-points, 72-point k-mesh for the field's response in a reduced basis): 4.4 min on 16 vCPUs (AMD EPYC).", "Together these used 13 vCPU-hours."]}}